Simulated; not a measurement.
{"formula": "SbF3", "space_group": "P2_12_12_1", "property": "effective masses", "method": {"name": "r²SCAN without spin–orbit coupling or phonons, as the bare bands' conductivity masses, averaged over each edge's carriers at 300 K", "program": "The DFT code and BoltzTraP2 26.3.1", "known_error": "In our tests against HSE06 with spin–orbit coupling, r²SCAN's mean masses were 8% off for the electrons of 12 semiconductors and 13% off for the holes of nine, which were mostly too light."}, "notes": ["A carrier's mass is the harmonic mean over directions.", "The distance to the next band is the least at one k-point, among the states within 0.1 eV of the edge.", "Spin–orbit coupling on its heavy atoms can change the masses markedly.", "Spin–orbit coupling splits a degenerate valence top, and can make the holes' density-of-states mass lighter.", "Coordinates of k are in the reciprocal axes of the conventional cell.", "The remaining notes are on the crystal's structure and ground state.", "The gap of a halide in r²SCAN is typically 25 to 35% too narrow, by our tests."], "caution": "Some of these results are doubtful; see the notes after them.", "values": {"electron_mass_mₑ": 1.8, "electron_masses_by_direction_mₑ": {"along a": 1.3, "along c": 1.4, "along b": 5.7}, "electron_density_of_states_mass_mₑ": 2.4, "effective_density_of_conduction_states_at_300_K_per_cm3": 9.6e+19, "conduction_bottom_at": "Γ", "distance_to_the_next_conduction_band_eV": 0.07, "hole_mass_mₑ": 2.9, "hole_masses_by_direction_mₑ": {"along b": 1.3, "along c": 6.9, "along a": 7.0}, "hole_density_of_states_mass_mₑ": 9.3, "effective_density_of_valence_states_at_300_K_per_cm3": 7.1e+20, "valence_top_at": "zone-boundary point k = (0.5, 0, 0.5)", "distance_to_the_next_valence_band_eV": 0.0}, "structure": {"cell": {"a": 4.503, "b": 7.565, "c": 7.622}, "sites": [["Sb", "4a", 0.1063, 0.236, 0.2426], ["F", "4a", 0.1439, 0.8394, 0.0761], ["F", "4a", 0.1904, 0.4964, 0.1889], ["F", "4a", 0.2641, 0.229, 0.91]], "relaxed_in": "r²SCAN", "starting_structure": "a calculated one from the Open Quantum Materials Database"}, "ground_state": {"method": "r²SCAN", "program": "dft", "energy_above_hull_meV_per_atom": 5, "magnetic_order": "none"}, "notes_on_the_results": {"notes": ["Two bands meet at the valence top, to within 5 meV.", "HSE06 puts the valence top at Γ, so the holes' masses may differ from these.", "With spin–orbit coupling the conduction bottom is at a point near k = (0, 0.17, 0), so the electrons' masses may differ from these.", "The remaining notes are on the crystal's structure and ground state.", "The crystal lies 5 meV per atom above another structure of this formula, a measured one (COD 1527327) in space group Ama2, made of separate SbF₃ molecules."]}, "run_times": {"this_property": ["r²SCAN single point with band energies, 6 runs (16 atoms, 45 k-points): from 8 s (bands at 48 k-points) to 44 s (bands at 320 k-points) on 16 vCPUs, summing to 2.1 min.", "r²SCAN single point with band energies (16 atoms, 45 k-points, bands at 2 k-points): 9 s on 4 vCPUs (AMD EPYC).", "BoltzTraP2, band interpolation and Boltzmann transport (16 atoms, 8 bands, 575 irreducible k-points): 23 s on 4 vCPUs (Intel Xeon).", "Together these used 36 vCPU-minutes."]}}